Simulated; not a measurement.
{"formula": "TiMoGa6", "space_group": "P4/mmm", "property": "electric field gradients and quadrupole couplings", "method": {"name": "r²SCAN", "program": "dft", "known_error": "In our tests on 74 crystals, 83 quadrupole couplings of various elements lay typically 10% from the measured ones, and within 25% four times in five, though small ones can be far off."}, "notes": ["The gradients are for atoms at rest. Vzz is the tensor's principal value of largest size. A coupling is the size of eQVzz/h, for the isotope's tabulated quadrupole moment Q (Stone, IAEA, INDC(NDS)-0833, 2021). A site's number counts its element's sites in the structure's order."], "caution": "Some of these results are doubtful; see the notes after them.", "values": {"sites": {"Ti": {"Vzz_1e21_V_per_m2": -1.84, "asymmetry": 0.0, "isotope": "49Ti", "quadrupole_coupling_size_MHz": 11.0, "highest_NQR_line_MHz": 2.35}, "Mo": {"Vzz_1e21_V_per_m2": -10.7, "asymmetry": 0.0, "isotope": "95Mo", "quadrupole_coupling_size_MHz": 5.71, "highest_NQR_line_MHz": 1.71}, "Ga1": {"Vzz_1e21_V_per_m2": 11.9, "asymmetry": 0.0, "Vzz_axis": "along c", "isotope": "69Ga", "quadrupole_coupling_size_MHz": 49.2, "highest_NQR_line_MHz": 24.6}, "Ga2": {"Vzz_1e21_V_per_m2": 11.3, "asymmetry": 0.0, "Vzz_axis": "along c", "isotope": "69Ga", "quadrupole_coupling_size_MHz": 46.8, "highest_NQR_line_MHz": 23.4}, "Ga3": {"Vzz_1e21_V_per_m2": 1.96, "asymmetry": 0.84, "Vzz_axis": "at right angles to c", "isotope": "69Ga", "quadrupole_coupling_size_MHz": 8.08, "highest_NQR_line_MHz": 4.49}}}, "structure": {"cell": {"a": 3.75, "c": 8.588}, "sites": [["Ti", "1a", 0, 0, 0], ["Mo", "1d", 0.5, 0.5, 0.5], ["Ga", "1b", 0, 0, 0.5], ["Ga", "1c", 0.5, 0.5, 0], ["Ga", "4i", 0, 0.5, 0.2472]], "relaxed_in": "r²SCAN", "starting_structure": "a calculated one, made by putting other elements into a structure from the Materials Project or the Crystallography Open Database and relaxing it with the learned potential PET-OMat"}, "ground_state": {"method": "r²SCAN", "program": "dft", "energy_above_hull_meV_per_atom": 35, "magnetic_order": "none"}, "notes_on_the_results": {"notes": ["By Löwdin's projections, Ga1's p orbital along the axis of Vzz holds 0.50 electrons, and the two across it 0.72 each on average; Ga2's p orbital along the axis of Vzz holds 0.54 electrons, and the two across it 0.78 each on average; Ga3's p orbital along the axis of Vzz holds 0.69 electrons, and the two across it 0.75 each on average. These counts move charge from anions to cations, so they compare only between sites with like neighbours, and to about 0.03 electron. In our tests such counts followed large changes of a gradient, but not always those of about 10%.", "At Ti and Mo, a coarser mesh of k-points may change the gradient by up to a quarter, or by 0.04 × 10²¹ V/m² where it is small.", "Where the asymmetry is near 1, Vzz's sign and axis say little."]}, "run_times": {"this_property": ["r²SCAN single point with electric field gradients (8 atoms, 3,388 k-points): 18 s on 16 vCPUs (AMD EPYC).", "r²SCAN single point with electric field gradients (8 atoms, 1,440 k-points): 22 s on 4 vCPUs (AMD EPYC).", "r²SCAN single point (8 atoms, 726 k-points): 25 s on 4 vCPUs (AMD EPYC).", "Together these used 7.9 vCPU-minutes."]}}